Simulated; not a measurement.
{"formula": "Cu5O2(AsO4)2", "space_group": "P-1", "property": "altermagnetism and spin splitting", "method": {"name": "r²SCAN", "program": "dft", "known_error": "Its classing of a given order agreed with a second analysis for all 137 antiferromagnets in our tests, so it is as sure as the calculated order and structure."}, "notes": ["These values belong to the calculated collinear order, which may well not be the real one, and another order would have others.", "In the calculated order, spins are opposed in all of the Cu1–Cu2 pairs at 2.82 Å and in none of the Cu2–Cu3 pairs at 2.89 Å. An element's sites are numbered as they come in the structure. The real crystal's pattern can be another.", "The remaining notes are on the crystal's structure and ground state.", "r²SCAN can choose the wrong magnetic order, or give one to a crystal that really has none."], "caution": "The crystal's structure or ground state is in some doubt; see the notes after the results.", "values": {"is_altermagnet": false, "largest_spin_moment_within_a_sphere_μB": 0.65}, "structure": {"cell": {"a": 5.132, "b": 6.238, "c": 6.3, "alpha": 100.49, "beta": 96.1, "gamma": 95.13}, "sites": [["Cu", "1a", 0, 0, 0], ["Cu", "2i", 0.1397, 0.6632, 0.2207], ["Cu", "2i", 0.2584, 0.1238, 0.5561], ["As", "2i", 0.4087, 0.6635, 0.7715], ["O", "2i", 0.0174, 0.9424, 0.2849], ["O", "2i", 0.1961, 0.436, 0.6654], ["O", "2i", 0.2839, 0.3903, 0.1509], ["O", "2i", 0.2924, 0.8079, 0.9911], ["O", "2i", 0.4213, 0.8163, 0.5721]], "relaxed_in": "r²SCAN", "starting_structure": "a calculated one from the Materials Project"}, "ground_state": {"method": "r²SCAN", "program": "dft", "energy_above_hull_meV_per_atom": 14, "magnetic_order": "antiferromagnetic"}, "notes_on_the_results": {"notes": ["It isn't an altermagnet, since a translation takes one spin's atoms to the other's, which makes the two spins' bands the same at every k-point. None of the orders that were searched is one.", "The remaining notes are on the crystal's structure and ground state.", "Without a U, the gap in r²SCAN of a compound with moments on an open d shell can be several times too narrow."]}}